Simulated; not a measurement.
{"formula": "Ca2MgBi2", "space_group": "Ibam", "property": "refractive index and optical absorption", "method": {"name": "r²SCAN with spin–orbit coupling, by independent particles, with the shift that would give HSE06's gap without the coupling, and without excitons, local fields or phonons", "program": "dft", "known_error": "In our tests it missed 15 measured gaps of compounds of Tl, Pb or Bi by 0.4 eV on average, mostly too low, and eight refractive indices were 4% too high."}, "notes": ["Each transition is smeared by 0.1 eV, which limits how well an onset is placed.", "The remaining notes are on the crystal's structure and ground state.", "The ground state's two gaps alone don't show whether spin–orbit coupling has inverted the bands.", "Without spin–orbit coupling, the gap in r²SCAN+rVV10 of a compound of Pb, Bi or Po can be far wider than the real one, as it is in PbTe and Bi₂Te₃.", "With spin–orbit coupling a gap in r²SCAN+rVV10 is usually too narrow, unless the bands are inverted, so it needn't be nearer the real one than the gap without."], "values": {"refractive_index_at_long_wavelengths": 3.32, "electronic_permittivity": 11.0, "refractive_index_at_589_nm": 4.22, "refractive_index_at_589_nm_by_polarisation": {"along a": 4.43, "along b": 4.04, "along c": 4.17}, "birefringence_at_long_wavelengths": 0.103, "birefringence_at_589_nm": 0.389, "abbe_number": null, "onset_of_direct_absorption_at_1_per_μm_eV": 1.18, "onset_above_band_gap_eV": 0.41, "onset_of_direct_absorption_at_10_per_μm_eV": 1.81, "direct_absorption_at_589_nm_per_μm": 21, "efficiency_of_an_ideal_solar_cell_0.5_μm_thick_by_direct_absorption_percent": 18.9}, "structure": {"cell": {"a": 7.472, "b": 12.992, "c": 6.551}, "sites": [["Ca", "8j", 0.1703, 0.3643, 0], ["Mg", "4a", 0, 0, 0.25], ["Bi", "8j", 0.2403, 0.1213, 0]], "relaxed_in": "r²SCAN+rVV10", "starting_structure": "a calculated one from the Alexandria database"}, "ground_state": {"method": "r²SCAN+rVV10", "program": "dft", "energy_above_hull_meV_per_atom": 51, "magnetic_order": "none"}, "notes_on_the_results": {"notes": ["Every transition is moved up by 0.15 eV, which without the coupling would make the least direct gap 1.25 eV, as in HSE06. The coupling narrows r²SCAN's least direct gap by 0.48 eV, to 0.62 eV, which the shift makes 0.77 eV. It narrows r²SCAN's band gap by 0.48 eV, and the same change turns the 1.25 eV in HSE06 into 0.77 eV.", "Direct absorption that is under 1 per μm, but can still matter in a thick piece, begins at the least direct gap of 0.77 eV.", "The polarisations' onsets lie close together: their spread, from where one reaches 1 per μm to where all do, is 0.07 eV.", "Up to 8 eV, the mean ε₂, smoothed by 0.1 eV, has a peak of 17 at 3.2 eV.", "Light of 589 nm lies above the direct gap, so the index there is the real part of a complex one, which we haven't tested and which can change fast with the wavelength. The mean index doesn't rise from 656 nm to 486, where it is 4.17 and 3.79, so it has no Abbe number.", "Sunlight (AM1.5G) offers 56.4 mA/cm² above the band gap of 0.77 eV, of which a film 500 nm thick on a mirror, with no reflection at its front, absorbs 42.6. With only the radiative loss of a perfect absorber with that gap, a film's efficiency would be 18.9%.", "Without the coupling, by the same functional and shift, absorption would reach 1 per μm at 1.62 eV, which is 0.37 eV above its band gap of 1.25 eV; the spread between polarisations would be 0.19 eV; at 589 nm the absorption would be 9.5 per μm and the index 4.30; a film's efficiency would be 23.5%.", "The remaining notes are on the crystal's structure and ground state.", "The crystal lies 51 meV per atom above another structure of this formula, one from OQMD in space group Cmc2_1."]}, "run_times": {"this_property": ["r²SCAN single point, 2 runs (10 atoms): 11 s (32 k-points) and 24 s (135 k-points) on 4 vCPUs (Intel Xeon).", "r²SCAN single point with band energies, 2 runs (10 atoms, 32 k-points): 16 s (bands at 8 k-points) and 39 s (bands at 60 k-points) on 4 vCPUs (Intel Xeon).", "HSE06 single point with band energies (10 atoms, 4×4×4 k-mesh, bands at 1 k-point): 40 s on 16 vCPUs (Intel Xeon).", "r²SCAN+SOC single point with band energies (10 atoms, 32 k-points, with a search for the band edges over many further k-points): 18 s on 16 vCPUs (Intel Xeon).", "r²SCAN+SOC single point with independent-particle optics (10 atoms, 75 k-points, 2,025-point k-mesh for the optics, 272 bands): 13 min on 16 vCPUs (Intel Xeon).", "r²SCAN single point with independent-particle optics (10 atoms, 75 k-points, 2,025-point k-mesh for the optics, 136 bands): 77 s on 16 vCPUs (Intel Xeon).", "r²SCAN single point with independent-particle optics (10 atoms, 72 k-points, 36-point k-mesh for the optics, 136 bands, k·p interpolation between the k-points): 2.2 min on 4 vCPUs (Intel Xeon).", "Together these used 4.4 vCPU-hours."]}}